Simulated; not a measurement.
{"material": "amorphous SiO₂/largely crystalline HfO₂ with an oxide layer of 75% Dy and 25% Ta", "family": "dipole layers between amorphous silica and largely crystalline hafnia", "design": {"dopant": "Dy", "codopant": "Ta", "share": 25}, "added_cations_1e14_per_cm2": {"Dy": 5.44, "Ta": 1.81}, "method": "Learned potentials made this structure. NEP89 quenched the two films, and PET-MAD relaxed them, and then, with every mass set to 25 u, melted the middle of the stack at 5000 K, held it at 3200 K for 4.5 ps, cooled it to 1400 K in 9 ps and then to 100 K, and relaxed it. r²SCAN in our DFT code at 500 eV (PAW, Γ point, dipole correction) then relaxed it for up to 12 steps, towards 0.12 eV/Å. Atoms tagged 0 stayed where the potentials put them, and those tagged 2 moved as one body. The undoped stacks' and crystalline oxides' values were calculated beforehand in our DFT code, with the same PAW files. A threshold shift is the vacuum step of a blank, which is the same stack with a layer of HfO₂, less this stack's. The learned potential is poor for open 4f shells, so it melted Y in place of Dy, and only the DFT relaxation tells the two apart. There Dy is trivalent, with its 4f electrons held in the core, so their levels are left out of the gap.", "check_against_measurements": "This method missed its check: for six elements, differences between mean shifts were 0.32 V off, where 0.25 was allowed and predicting no change gives 0.44. That supports a large change's direction, and not its size. The other quantities are unchecked. Measured with Dy alone, in other stacks: about −0.25 V from a 1 nm cap, of which an unknown share reached the interface (Van Elshocht et al., Journal of Vacuum Science and Technology B 27, 209, 2009).", "limits": "There is no silicon channel, gate metal or fixed charge, and the layer was put at the interface by hand. The potentials have no explicit long-range electrostatics. PET-MAD's energies favour large dipoles more than r²SCAN's do, so it probably exaggerates differences between layers. The slab's free faces can set its gap. The melt's height is fixed by an assumed volume for each oxide, which the added thickness mostly repeats.", "note": "This is one small glass. Its step scatters from glass to glass by 0.6 to 1.2 V, depending on the layer, so only the mean of many is a prediction. A state's shares are as our DFT code divides it among the atoms, and another division would give other shares.", "caution": "Some of these results are doubtful; see the notes after them.", "zero_of_the_shifts": "The blank only adds HfO₂ to HfO₂, which should shift nothing, yet its vacuum step lies 0.26 ± 0.05 V from that of the stack with no layer, for an unknown cause. So the zero of these shifts is unsure by about that much, and those from the blank were mostly more negative than the measured ones.", "threshold_shift_of_all_cells_V": {"mean": -0.302, "standard_error": 0.072, "cells": 127, "mean_from_the_stack_with_no_layer": -0.039}, "r2SCAN": {"vacuum_step_hafnia_less_silica_eV": -1.248, "slab_gap_eV": 4.076, "highest_filled_state_shares": {"O": 0.94, "Si": 0.01, "Hf": 0.04, "Dy": 0.01, "Ta": 0.0}, "lowest_empty_state_shares": {"O": 0.39, "Si": 0.0, "Hf": 0.1, "Dy": 0.02, "Ta": 0.49}, "threshold_shift_V": -0.606, "largest_force_left_eV_per_angstrom": 0.068, "dopants": {"Dy": {"effective_coordination_number": 5.61, "oxygen_bond_angstrom": 2.285, "share_of_its_oxygens_on_Si": 0.25, "share_of_its_oxygens_on_Hf": 0.88}, "Ta": {"effective_coordination_number": 4.82, "oxygen_bond_angstrom": 1.909, "share_of_its_oxygens_on_Si": 0.11, "share_of_its_oxygens_on_Hf": 0.67}}, "Si_O_Si_bridges": 43, "oxygens_on_one_Si": 10, "O_O_bonds": 0}, "structure_from_the_learned_potentials": {"cell_angstrom": [10.5, 10.5, 29.0], "elements": "O O O O O O O O O O Si O O Si O Si O Si Si Si O O Si O Si Si O O O O O O O O O Si Si Si Si O O O O Si Si Si Si O O O O O O Si O Si Si Si O Si Si O O O Si O O O O O O O Hf O O Hf O O O Hf Hf O Hf O Hf Hf Hf Hf O Hf O O Hf O O O Hf Hf Hf O O O O O O O O O O O O Hf Hf O Hf Hf O O O Hf O O Hf O O O O O Hf O O O O O O Hf O O Hf O O O O Hf O Dy O Dy O O O O O Ta O Dy O O O Dy Dy Dy O O O Ta", "tags": "0000001010011001100101110011100000010111111100110101001010111010101111111112112222111122112121221122222111122212112212111111212121221221221122221111111111111111111111", "positions_angstrom": [[5.554, 1.892, 6.058], [6.562, 4.452, 5.55], [10.26, 9.547, 7.496], [0.335, 1.472, 8.614], [4.855, 10.169, 7.423], [3.696, 0.195, 5.082], [8.416, 4.991, 11.583], [0.95, 10.071, 5.169], [0.796, 0.128, 13.932], [6.982, 8.707, 7.524], [5.445, 3.518, 6.352], [3.626, 6.824, 13.156], [4.767, 0.848, 11.242], [2.313, 3.588, 5.986], [0.058, 5.784, 7.761], [3.562, 7.233, 9.526], [2.253, 4.521, 12.277], [0.138, 5.9, 6.147], [1.889, 1.726, 8.218], [6.245, 6.202, 14.056], [4.656, 7.613, 8.328], [2.198, 7.049, 8.667], [3.789, 8.249, 12.39], [8.135, 3.789, 9.246], [2.177, 0.62, 5.542], [10.296, 10.442, 8.824], [7.861, 2.353, 11.289], [2.363, 1.482, 12.121], [10.258, 3.271, 10.943], [8.821, 9.131, 5.465], [3.919, 3.954, 5.895], [5.776, 3.847, 7.942], [0.394, 7.495, 5.797], [2.238, 0.575, 7.151], [6.264, 9.827, 5.282], [5.748, 10.066, 11.248], [7.304, 8.705, 5.91], [3.443, 1.732, 10.939], [0.996, 6.025, 9.07], [10.303, 8.574, 12.316], [8.822, 0.403, 9.534], [6.557, 5.756, 9.965], [3.319, 8.27, 10.798], [2.906, 4.609, 10.762], [7.601, 5.665, 5.992], [6.919, 4.729, 8.746], [8.405, 0.852, 11.037], [5.269, 8.939, 12.286], [7.612, 5.646, 7.615], [3.868, 5.851, 10.339], [9.173, 5.46, 5.546], [9.696, 0.695, 12.058], [2.057, 3.175, 7.534], [10.387, 9.056, 5.953], [0.165, 9.272, 9.914], [5.102, 0.3, 5.938], [7.508, 6.28, 11.2], [5.566, 8.991, 8.288], [1.693, 4.69, 9.679], [10.058, 9.979, 13.109], [8.733, 3.631, 10.744], [7.103, 7.134, 5.456], [5.588, 7.466, 14.82], [1.957, 2.213, 5.12], [9.998, 8.058, 10.799], [1.336, 4.87, 5.636], [5.837, 9.467, 9.769], [8.407, 7.597, 10.782], [3.846, 3.294, 10.703], [0.216, 6.695, 10.323], [2.794, 1.363, 9.496], [7.253, 10.427, 11.684], [8.329, 8.282, 18.44], [8.346, 9.745, 19.856], [9.912, 6.925, 18.167], [1.36, 7.221, 22.386], [3.253, 6.829, 18.201], [8.699, 4.338, 19.767], [8.36, 5.855, 23.861], [10.11, 4.556, 23.49], [4.862, 1.972, 22.388], [4.862, 5.852, 23.858], [5.038, 2.929, 18.293], [9.94, 1.927, 18.213], [10.034, 0.533, 19.704], [3.298, 7.706, 15.155], [6.608, 9.805, 23.488], [6.613, 4.559, 23.488], [8.436, 6.97, 20.25], [6.59, 0.331, 19.75], [6.608, 8.332, 22.096], [1.361, 8.467, 15.902], [1.359, 1.97, 22.39], [1.335, 6.992, 20.256], [1.359, 8.661, 23.911], [8.358, 0.603, 23.865], [4.725, 8.361, 18.617], [10.188, 5.757, 19.771], [10.108, 9.806, 23.488], [3.111, 3.082, 22.104], [10.11, 3.082, 22.102], [8.357, 8.662, 23.908], [4.863, 3.412, 23.915], [9.045, 9.788, 14.34], [10.468, 9.693, 18.266], [5.322, 0.645, 15.128], [4.984, 1.791, 20.168], [4.856, 0.603, 23.86], [10.11, 8.332, 22.098], [3.11, 8.333, 22.098], [3.182, 2.0, 18.26], [8.359, 7.22, 22.383], [3.268, 4.527, 14.056], [1.214, 0.899, 16.29], [4.859, 7.22, 22.384], [3.111, 4.556, 23.49], [10.018, 4.172, 14.048], [1.361, 5.851, 23.859], [6.802, 1.741, 18.203], [5.646, 2.569, 14.886], [4.573, 4.446, 19.453], [8.548, 9.108, 16.638], [3.016, 5.66, 19.759], [3.12, 9.178, 13.596], [8.361, 3.413, 23.915], [4.906, 9.772, 20.116], [10.107, 5.803, 21.903], [6.826, 4.158, 18.006], [8.36, 1.97, 22.39], [8.339, 1.791, 20.196], [1.359, 3.41, 23.918], [3.102, 0.554, 21.904], [4.765, 6.992, 20.259], [3.11, 5.805, 21.904], [10.106, 0.554, 21.905], [3.216, 0.61, 19.778], [4.859, 8.66, 23.912], [6.607, 0.554, 21.904], [10.442, 9.892, 15.941], [4.641, 3.263, 16.382], [1.357, 0.602, 23.862], [6.612, 5.804, 21.901], [6.613, 3.083, 22.101], [3.108, 9.808, 23.489], [1.337, 1.321, 20.245], [0.645, 2.732, 12.75], [1.965, 3.109, 14.84], [1.401, 8.009, 18.104], [5.377, 4.82, 14.152], [7.672, 2.838, 14.914], [9.414, 3.985, 16.969], [7.663, 5.847, 14.863], [1.333, 4.632, 19.081], [8.322, 3.015, 18.501], [4.304, 8.702, 16.579], [6.588, 5.667, 19.672], [2.801, 5.835, 15.468], [6.336, 9.678, 18.06], [4.173, 2.636, 13.643], [6.392, 9.342, 15.827], [2.875, 0.877, 14.358], [1.36, 2.812, 17.152], [6.639, 6.582, 12.523], [2.84, 9.46, 18.805], [6.59, 7.245, 18.206], [8.698, 4.318, 15.24]]}, "structure_after_r2SCAN": {"cell_angstrom": [10.5, 10.5, 29.0], "elements": "O O O O O O O O O O Si O O Si O Si O Si Si Si O O Si O Si Si O O O O O O O O O Si Si Si Si O O O O Si Si Si Si O O O O O O Si O Si Si Si O Si Si O O O Si O O O O O O O Hf O O Hf O O O Hf Hf O Hf O Hf Hf Hf Hf O Hf O O Hf O O O Hf Hf Hf O O O O O O O O O O O O Hf Hf O Hf Hf O O O Hf O O Hf O O O O O Hf O O O O O O Hf O O Hf O O O O Hf O Dy O Dy O O O O O Ta O Dy O O O Dy Dy Dy O O O Ta", "tags": "0000001010011001100101110011100000010111111100110101001010111010101111111112112222111122112121221122222111122212112212111111212121221221221122221111111111111111111111", "positions_angstrom": [[5.554, 1.892, 6.058], [6.562, 4.452, 5.55], [10.26, 9.547, 7.496], [0.335, 1.472, 8.614], [4.855, 10.169, 7.423], [3.696, 0.195, 5.082], [8.528, 5.033, 11.492], [0.95, 10.071, 5.169], [0.92, 0.044, 13.819], [6.982, 8.707, 7.524], [5.445, 3.518, 6.352], [3.801, 6.781, 13.062], [4.851, 0.85, 11.161], [2.313, 3.588, 5.986], [0.058, 5.784, 7.761], [3.561, 7.231, 9.494], [2.364, 4.485, 12.206], [0.138, 5.9, 6.147], [1.889, 1.726, 8.218], [6.475, 6.178, 13.95], [4.656, 7.613, 8.328], [2.202, 7.058, 8.63], [3.894, 8.221, 12.324], [8.136, 3.773, 9.22], [2.177, 0.62, 5.542], [10.296, 10.442, 8.824], [7.922, 2.391, 11.299], [2.469, 1.475, 12.074], [10.319, 3.252, 10.866], [8.821, 9.131, 5.465], [3.919, 3.954, 5.895], [5.776, 3.847, 7.942], [0.394, 7.495, 5.797], [2.238, 0.575, 7.151], [6.264, 9.827, 5.282], [5.835, 10.073, 11.209], [7.304, 8.705, 5.91], [3.522, 1.726, 10.873], [1.016, 6.028, 9.053], [10.238, 8.577, 12.291], [8.826, 0.405, 9.518], [6.573, 5.755, 9.958], [3.351, 8.269, 10.763], [2.963, 4.591, 10.678], [7.601, 5.665, 5.992], [6.919, 4.729, 8.746], [8.461, 0.891, 11.02], [5.364, 8.921, 12.211], [7.612, 5.646, 7.615], [3.901, 5.845, 10.271], [9.173, 5.46, 5.546], [9.79, 0.733, 11.988], [2.057, 3.175, 7.534], [10.387, 9.056, 5.953], [0.218, 9.299, 9.912], [5.102, 0.3, 5.938], [7.603, 6.309, 11.105], [5.566, 8.991, 8.288], [1.721, 4.688, 9.636], [10.093, 10.015, 13.048], [8.801, 3.644, 10.692], [7.103, 7.134, 5.456], [5.804, 7.417, 14.733], [1.957, 2.213, 5.12], [10.036, 8.07, 10.756], [1.336, 4.87, 5.636], [5.931, 9.468, 9.742], [8.461, 7.616, 10.608], [3.909, 3.283, 10.581], [0.293, 6.709, 10.333], [2.814, 1.332, 9.468], [7.321, 10.463, 11.686], [8.662, 8.194, 18.256], [8.74, 9.699, 19.638], [10.282, 6.848, 17.967], [1.754, 7.154, 22.14], [3.632, 6.814, 17.937], [9.071, 4.276, 19.541], [8.753, 5.789, 23.616], [10.504, 4.489, 23.245], [5.256, 1.905, 22.143], [5.256, 5.786, 23.612], [5.432, 2.858, 18.014], [10.309, 1.85, 17.956], [10.416, 0.493, 19.472], [3.603, 7.655, 15.084], [7.002, 9.738, 23.242], [7.006, 4.493, 23.243], [8.806, 6.899, 20.02], [6.994, 0.285, 19.499], [7.002, 8.266, 21.85], [1.658, 8.396, 15.757], [1.753, 1.904, 22.144], [1.716, 6.923, 20.019], [1.752, 8.594, 23.665], [8.751, 0.536, 23.619], [5.107, 8.333, 18.366], [10.573, 5.671, 19.534], [10.501, 9.74, 23.243], [3.504, 3.015, 21.858], [10.504, 3.016, 21.857], [8.75, 8.595, 23.662], [5.257, 3.346, 23.669], [9.084, 9.95, 14.292], [10.846, 9.667, 18.041], [5.735, 0.585, 14.816], [5.388, 1.751, 19.91], [5.25, 0.536, 23.615], [10.504, 8.265, 21.853], [3.503, 8.267, 21.853], [3.575, 1.937, 18.005], [8.753, 7.154, 22.138], [3.511, 4.492, 13.929], [1.62, 0.802, 16.105], [5.252, 7.154, 22.138], [3.505, 4.489, 23.245], [10.321, 4.323, 13.91], [1.754, 5.785, 23.613], [7.204, 1.676, 17.937], [5.976, 2.498, 14.536], [4.933, 4.394, 19.141], [8.969, 8.881, 16.434], [3.417, 5.629, 19.5], [3.265, 9.132, 13.545], [8.754, 3.346, 23.669], [5.31, 9.74, 19.847], [10.501, 5.737, 21.657], [7.198, 4.104, 17.763], [8.754, 1.903, 22.144], [8.724, 1.742, 19.954], [1.753, 3.343, 23.672], [3.496, 0.488, 21.658], [5.134, 6.93, 20.015], [3.504, 5.738, 21.658], [10.499, 0.487, 21.659], [3.6, 0.576, 19.537], [5.253, 8.594, 23.666], [7.001, 0.488, 21.658], [10.761, 9.829, 15.794], [5.048, 3.134, 16.101], [1.75, 0.535, 23.617], [7.005, 5.738, 21.655], [7.006, 3.016, 21.855], [3.502, 9.741, 23.243], [1.722, 1.301, 19.998], [0.772, 2.753, 12.666], [2.199, 3.07, 14.727], [1.745, 7.963, 17.939], [5.629, 4.789, 13.954], [7.999, 2.897, 14.637], [9.737, 3.928, 16.773], [7.902, 5.884, 14.736], [1.721, 4.577, 18.837], [8.702, 2.966, 18.26], [4.646, 8.794, 16.4], [6.944, 5.589, 19.436], [3.135, 5.761, 15.386], [6.798, 9.599, 17.817], [4.378, 2.609, 13.451], [6.814, 9.312, 15.564], [3.075, 0.843, 14.232], [1.732, 2.758, 16.962], [6.812, 6.672, 12.446], [3.184, 9.401, 18.661], [6.932, 7.162, 17.99], [8.979, 4.375, 15.08]]}, "notes_on_the_results": {"known_limit": "Where our DFT code holds a lanthanide's 4f shell in the core, it uses pslibrary's PAW files with an added f projector. That projector was set by agreement with VASP, so a repeat in VASP isn't wholly independent. "}, "run_times": ["melt and quench of 2 cells with the learned potential PET-MAD, 64 runs (166 atoms): 2,088 to 6,981 s each on 4 vCPUs (AMD EPYC, Intel Xeon).", "r²SCAN relaxation in our DFT code, 127 runs (166 atoms): 126 to 1,321 s each on 16 vCPUs (AMD EPYC, Intel Xeon).", "HSE06 single point in our DFT code, 4 runs (166 atoms): 553 to 970 s each on 16 vCPUs (AMD EPYC, Intel Xeon)."]}